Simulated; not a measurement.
{"film": "amorphous Ga₂O₃", "defect": "one added H", "method": "Plane-wave PAW DFT in VASP 6.6.1, with the potentials In_d, Ga_d_GW, Zn, O and H, at 450 eV, in a periodic amorphous cell of about 72 metal atoms, made self-consistent at the one k-point (¼, ¼, ¼). Each run begins with a rough one in PBEsol, which in a charged cell gives a BRMIX warning, as it starts from neutral atoms. Every run is a single point at a structure that r²SCAN relaxed in our DFT code, in a cell that a learned potential had quenched. A defect's structure is a minimum from a search about one site. It needn't be the lowest there, nor its charge the stable one. The cell has one defect for about 100 O, and a uniform background cancels any charge. Its O are matched to the perfect film's by the least movement, which also names any vacant site, and a distance from the defect is from the nearest of that site and its H. r²SCAN and LAK are meta-GGAs, and HSE06 is a screened hybrid. A quadrupole coupling, as NMR sees it, is C_Q = eQV_zz/h, where V_zz is the largest principal value in size of the electric field gradient at the nucleus, with the atoms at rest and no spin. η is that tensor's asymmetry, from 0 to 1, and near 1 the sign of C_Q means little. Q is 2.85783 for ²H, −25.58 for ¹⁷O, 772 for ¹¹⁵In, 107 for ⁷¹Ga and 122 for ⁶⁷Zn, in mb (Pyykkö, Mol. Phys. 116, 1328, 2018), the last good to 8%. The cores are frozen, so their polarisation is left out. The atoms described are any H, any hydroxyl's O, the nearest metal to any H on metal and, where electrons are trapped, the nearby metal or pair of metals whose spheres gain most s electrons in r²SCAN. Beside an H, those must also match the metals that hold the electrons in our DFT code. If that leaves no O or no metal, the most changed one is added, which is that within 4 Å whose 1s level the defect moves most, up or down. In, Ga and Zn count as bonded to O within 2.65, 2.35 and 2.5 Å, and to H within 2.45, 2.2 and 2.25, and H to O within 1.3.", "film's_making": "The film is modelled by 8 cubic, periodic and stoichiometric cells of 180 atoms, with no surface and no hydrogen of their own. A learned potential cooled each from a melt, at 10 K/ps from 1,900 to 700 K, at no pressure. r²SCAN relaxed the cells to zero pressure, though a cube keeps a shear stress of about 1 GPa, and aged them: it put a vacancy (neutral, and +2) or a proton at each O, or a hydride beside each metal atom, relaxed, undid that and relaxed again, and kept any form that was over 0.04 eV lower with no O–O or metal–metal bond. A wider search can still find lower ones. A sputtered or ALD film isn't made so, and its structure may differ.", "known_errors": "Against PySCF's r²SCAN with all electrons in 11 small molecules, the gradients at In, Ga and Zn were on average 10 to 12% too small with the usual potentials, and 2 to 4% with semicore ones, which free the next s and p shells. With either they were about 4% too small at O, and 3% too large at H. In four cells of amorphous InGaZnO₄, semicore potentials raised In's by 10%, Ga's by 9% and Zn's by 4%. No value here is corrected for that. In five defects' cells with the usual potentials, a cutoff of 600 eV or four k-points moved an element's in r²SCAN by under 1% on average. No larger cell was tried, and no second code has repeated a film.", "lab_check": "Against seven measured couplings of Zn, Ga and O in crystalline oxides and hydroxides, r²SCAN's median miss was 20%, which misses our bar of 15%, LAK's 20% and HSE06's 18%. r²SCAN's were 20 to 26% too small at three Ga, 43% at the one Zn, and up to 17% too large at three O. With semicore potentials, which we tried afterwards, its median miss was 18%. We found none at In or H, or in a film.", "series": "Quadrupole couplings: added H atoms in amorphous Ga₂O₃", "cell": {"name": "cell 4, site 179", "atoms_with_no_defect": "Ga72 O108", "side_Å": 12.82, "film's_density_g/cm³": 5.26}, "charge": "+1", "hydrogen_is": "a hydroxyl", "atoms_within_4_Å_of_the_defect_or_described_below,_by_their_numbers_in_this_cell,_xyz_in_Å": "H 180: 0.00 0.00 0.00; O 119: 0.94 0.34 0.09; O 89: -1.55 -0.05 0.27; Ga 21: 1.20 0.37 1.95; Ga 22: 2.05 -0.36 -1.20; Ga 70: -1.50 1.75 0.80; O 92: -0.73 0.46 -2.30; O 145: -0.19 1.73 2.10; Ga 6: -2.29 -0.55 -1.46; O 96: -0.74 2.73 -0.58; O 174: 2.14 -1.51 1.42; O 167: 1.26 -1.69 -2.14; Ga 64: 0.14 2.11 -2.16; O 137: 2.01 1.29 -2.15; O 179: 0.13 -3.23 0.01; Ga 30: -2.79 -0.92 1.41; O 77: 0.26 -0.33 3.40; Ga 48: -0.12 -0.95 -3.39; O 166: -1.67 -1.89 -2.60; O 123: -3.25 -1.80 -0.28; O 98: 2.11 3.13 0.65; Ga 8: 1.59 -3.29 1.26; O 112: -2.70 0.49 2.75; O 165: 3.74 -0.96 -0.73; Ga 19: 0.47 3.93 0.17; Ga 47: 1.11 -3.48 -1.62", "nuclei": [{"nucleus": "²H of atom 180", "is": "a hydroxyl's H", "neighbours_(and_how_many_O_each_metal_has)": "nearest O at 1.006 and 1.57 Å; its O has Ga at 1.84 Å (4 O), Ga at 1.87 Å (5 O)", "C_Q_MHz": {"r²SCAN": 0.177, "LAK": 0.174, "HSE06": 0.178}, "η": {"r²SCAN": 0.11, "LAK": 0.12, "HSE06": 0.11}}, {"nucleus": "¹⁷O of atom 119", "is": "a hydroxyl's O", "neighbours_(and_how_many_O_each_metal_has)": "Ga at 1.84 Å (4 O), Ga at 1.87 Å (5 O); H at 1.006 Å", "from_the_defect_Å": 1.01, "in_the_perfect_film": "Ga at 1.77 Å (4 O), Ga at 1.80 Å (5 O)", "moved_from_there_Å": 0.6, "in_the_perfect_film_in_r²SCAN": {"C_Q_MHz": -4.34, "η": 0.86}, "C_Q_MHz": {"r²SCAN": 6.52, "LAK": 6.41, "HSE06": 6.61}, "η": {"r²SCAN": 0.41, "LAK": 0.51, "HSE06": 0.39}}, {"nucleus": "⁷¹Ga of atom 22", "is": "the most changed metal within 4 Å", "neighbours": "O at 1.81, 1.84, 1.85 and 1.91 Å; nearest metal Ga at 3.12 Å", "from_the_defect_Å": 2.4, "in_the_perfect_film": "O at 1.77, 1.82, 1.89 and 2.00 Å; nearest metal Ga at 3.03 Å", "moved_from_there_Å": 0.12, "in_the_perfect_film_in_r²SCAN": {"C_Q_MHz": -32.9, "η": 0.67}, "C_Q_MHz": {"r²SCAN": 15.3, "LAK": 15.3, "HSE06": 15.8}, "η": {"r²SCAN": 0.67, "LAK": 0.67, "HSE06": 0.65}}], "other_atoms_within_4_Å": {"columns": "the atom (and its neighbours), its distance from the defect in Å, C_Q in MHz in the perfect film in r²SCAN, the same here in r²SCAN, LAK and HSE06, and η here in r²SCAN", "rows": ["O 89 (Ga3) 1.57 3.76 2.58 2.41 2.72 0.30", "Ga 21 (5 O) 2.31 -29.3 15.5 15.5 15.9 0.71", "Ga 70 (4 O) 2.44 13.2 -16.8 -16.8 -17.4 0.41", "O 92 (Ga3) 2.46 5.86 5.68 5.38 5.83 0.41", "O 145 (Ga3) 2.73 -2.99 -3.57 -3.48 -3.63 0.78", "Ga 6 (5 O) 2.77 -11.1 -12.7 -12.8 -13.1 0.53", "O 96 (Ga3) 2.88 4.04 4.28 4.02 4.43 0.45", "O 174 (Ga3) 2.97 5.55 6.32 6.07 6.43 0.38", "O 167 (Ga3) 3.00 5.46 5.31 4.95 5.53 0.85", "Ga 64 (5 O) 3.02 -16.9 15.3 15.3 15.8 0.97", "O 137 (Ga4) 3.22 -1.13 -1.89 -1.83 -1.95 0.80", "O 179 (Ga3) 3.24 6.15 5.93 5.57 6.12 0.34", "Ga 30 (5 O) 3.26 -9.7 -12.4 -12.4 -13.0 0.33", "O 77 (Ga3) 3.43 4.40 4.34 4.02 4.57 0.10", "Ga 48 (6 O) 3.52 -13.0 -12.9 -13.1 -13.5 0.09", "O 166 (Ga3) 3.63 -5.81 -5.74 -5.39 -5.91 0.58", "O 123 (Ga3) 3.73 3.87 4.04 3.85 4.10 0.71", "O 98 (Ga3) 3.83 5.89 5.24 4.94 5.41 0.31", "Ga 8 (5 O) 3.86 -19.6 -19.4 -19.7 -20.1 0.67", "O 112 (Ga3) 3.89 5.23 4.89 4.62 5.02 0.24", "O 165 (Ga3) 3.93 6.57 6.80 6.41 6.99 0.17", "Ga 19 (5 O) 3.96 11.5 9.6 9.5 9.8 0.93", "Ga 47 (4 O) 3.99 -17.7 -17.0 -17.3 -17.6 0.62"]}, "run_times": ["r²SCAN ground state, with core levels and field gradients, in VASP, 2 runs (180 to 181 atoms): 446 to 483 s each on 16 vCPUs (Intel Xeon).", "LAK ground state, with core levels and field gradients, in VASP (181 atoms): 1,206 s on 16 vCPUs (Intel Xeon).", "HSE06 ground state, with core levels and field gradients, in VASP (181 atoms): 3,410 s on 16 vCPUs (AMD EPYC)."]}